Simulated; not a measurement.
{"formula": "Sr2Rh4Sb3As", "space_group": "P-4m2", "property": "orbital make-up of the electronic states", "method": {"name": "r²SCAN, with Löwdin's projections of the states", "program": "our DFT code", "known_error": "In our tests on 61 crystals, our DFT code and VASP agreed within 0.05 eV on a centre and 1 point on a share nine times in ten, but another choice of orbitals often changes a share by 10 to 60% of itself, and typically moves a centre by 0.1 eV, or by 0.3 for an early metal's d and 0.7 for a metal's p."}, "notes": ["Our DFT code projects the states on free atoms' orbitals, made orthogonal by Löwdin's method, and our own script averages over energy, so counts and shares are approximate.", "A shell's centre is the mean energy of the middle 80% of its filled states, over all its element's atoms, and its marks are the means around their 10% and 90% points. Its count includes its share of the bonds, so a formally empty shell has one too.", "Energies are from the Fermi level, and states are counted down to −12 eV, or −17 for Sb 5s, Sb 5p, As 4s and As 4p. A shell may have gaps between its marks, so its centre is a mean and needn't be a level. Weight in a distant band can pull a mark far out, and the centre too.", "Densities of states are of both spins, and are converged to about 5%, except beside narrow peaks and in dips. Those at the Fermi level are averaged over about 0.1 eV, so beside a steep edge they take in its tail.", "The rest of the states lies in shells that aren't named, such as most elements' outer s, or in no orbital, as between the atoms. Most metals' empty p shells aren't projected on, so their neighbours' counts and shares take in part of that weight.", "The empty d shell of Sr is projected on for the shares, and not for the counts.", "The d shell of Sr is wide enough to take in part of the neighbours' states, so its weight at the Fermi level can be too high.", "These states are calculated without spin–orbit coupling, which would split Sb 5p."], "caution": "The crystal's structure or ground state is in some doubt; see the notes after the results.", "values": {"filled_shells": {"Rh 4d": {"electrons_per_atom": 8.5, "centre_eV": -2.61, "lower_mark_eV": -4.6, "upper_mark_eV": -1.1}, "Sb 5s": {"electrons_per_atom": 1.6, "centre_eV": -10.14, "lower_mark_eV": -10.8, "upper_mark_eV": -5.9}, "Sb 5p": {"electrons_per_atom": 3.5, "centre_eV": -3.7, "lower_mark_eV": -5.3, "upper_mark_eV": -0.8}, "As 4s": {"electrons_per_atom": 1.7, "centre_eV": -11.51, "lower_mark_eV": -12.5, "upper_mark_eV": -6.2}, "As 4p": {"electrons_per_atom": 3.7, "centre_eV": -3.72, "lower_mark_eV": -6.1, "upper_mark_eV": -0.7}}, "states_at_the_fermi_level_per_eV_per_atom": 0.49, "mean_states_per_eV_per_atom_in_ranges_from_the_fermi_level": {"−1.5 to 0 eV": 0.61, "−0.3 to 0 eV": 0.51, "0 to 0.3 eV": 0.58, "0 to 1.5 eV": 0.44}, "shares_at_the_fermi_level_percent": {"Rh 4d": 47, "Sb 5p": 23, "Sr 4d": 14, "As 4p": 5, "Sb 5s": 2, "As 4s": 2, "the rest": 6}, "states_at_the_fermi_level_per_eV_per_atom_of_its_element": {"Sr 4d": 0.35, "Rh 4d": 0.58, "Sb 5s": 0.041, "Sb 5p": 0.39, "As 4s": 0.084, "As 4p": 0.26}}, "structure": {"cell": {"a": 4.537, "c": 10.393}, "sites": [["Sr", "2g", 0, 0.5, 0.2577], ["Rh", "1a", 0, 0, 0], ["Rh", "1b", 0.5, 0.5, 0], ["Rh", "2g", 0, 0.5, 0.6147], ["Sb", "1c", 0.5, 0.5, 0.5], ["Sb", "2g", 0, 0.5, 0.8688], ["As", "1d", 0, 0, 0.5]], "relaxed_in": "r²SCAN", "starting_structure": "a calculated one from the Alexandria database"}, "ground_state": {"method": "r²SCAN", "program": "our DFT code", "energy_above_hull_meV_per_atom": 23, "magnetic_order": "antiferromagnetic", "kind_of_order_is_decided_in_this_method": false}, "notes_on_the_results": {"notes": ["Within 1.5 eV of the Fermi level the density of states, per eV and atom and averaged over about 0.1 eV, is highest (0.76) at −1.25 eV. Within 1.5 eV of the Fermi level it is lowest (0.27) at +1.20 eV.", "The remaining notes are on the crystal's structure and ground state.", "The magnetic order is undecided, since the lowest states are too close to rank with confidence. DFT often gives a metal weak moments that the real one lacks, so this one's may not be real."]}, "run_times": {"this_property": ["Our DFT code, r²SCAN single point with density of states, 2 runs (20 atoms, 192 k-points, 900-point k-mesh for the density of states, spin-polarised): 2.9 to 3.6 min each on 16 vCPUs (AMD EPYC).", "Of these, the runs added for the analysis of the shells (methods run: r²SCAN) used 46 vCPU-minutes.", "Of these, the runs added for the analysis of the Fermi level (methods run: r²SCAN) used 58 vCPU-minutes.", "A calculation may also rest on runs that weren't added for it."]}}